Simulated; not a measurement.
{"formula": "LaY5In6", "space_group": "Immm", "property": "phonon-limited electrical resistivity", "method": {"name": "Harmonic phonons and their coupling to the electrons by linear response in r²SCAN, without spin–orbit coupling, and then the Boltzmann equation, whose result our own script scales to the converged plasma energy", "program": "dft", "known_error": "In our tests it gave 0.35 to 1.6 times the measured resistivities of 37 compounds, and typically 0.85 times."}, "notes": ["La and Y are ordered here on sites with like surroundings, over which a real sample may mix them at random. The resistivity is the ordered model's. Scattering by disorder is left out, and can far outweigh the phonons', so the disordered alloy's may be many times higher.", "The mesh of phonons stands for a supercell 16 Å wide. The electrons' smearing of 0.4 eV, with which the phonons were calculated, can hide a weak charge-density wave. For the sums over the Fermi surface, the phonons and their coupling were interpolated onto a much denser mesh.", "The resistivity that is given without an axis is the inverse of the conductivity's mean over directions, the mean free path is a mean too, and the plasma energy a root mean square.", "In our tests on 20 superconductors, λ in r²SCAN was typically 1.5 times the value inferred from experiment."], "caution": "Some of these results are doubtful; see the notes after them.", "values": {"resistivity_300K_microohm_cm": 38, "resistivity_by_axis_300K_microohm_cm": {"a": 34, "b": 43, "c": 39}, "resistivity_rise_300K_percent_per_K": 0.34, "resistivity_77K_microohm_cm": 8.1, "resistivity_of_8nm_wire_along_best_of_three_axes_300K_microohm_cm": 59, "current_weighted_mean_free_path_300K_nm": 7.4, "drude_lifetime_300K_fs": 11, "electronic_thermal_conductivity_by_wiedemann_franz_300K_W_per_m_K": 19, "plasma_energy_eV": 3.3, "plasma_energy_by_axis_eV": {"a": 3.6, "b": 3.1, "c": 3.3}, "root_mean_square_fermi_speed_1e6_m_per_s": 0.5, "states_of_both_spins_at_fermi_level_per_eV_per_atom": 0.46, "electron_phonon_coupling_lambda": 0.28, "transport_electron_phonon_coupling": 0.38, "phonon_energy_below_which_half_of_the_transport_coupling_lies_meV": 8.1, "phonon_energy_below_which_half_of_the_resistivity_at_77K_lies_meV": 7.0}, "structure": {"cell": {"a": 5.379, "b": 7.523, "c": 16.134}, "sites": [["La", "2a", 0, 0, 0], ["Y", "2d", 0.5, 0, 0.5], ["Y", "4i", 0, 0, 0.331], ["Y", "4j", 0.5, 0, 0.1607], ["In", "4h", 0, 0.2325, 0.5], ["In", "8l", 0, 0.2586, 0.1712]], "relaxed_in": "r²SCAN", "starting_structure": "a calculated one from the Alexandria database"}, "ground_state": {"method": "r²SCAN", "program": "dft", "energy_above_hull_meV_per_atom": 23, "magnetic_order": "none"}, "notes_on_the_results": {"notes": ["In μΩ cm, the resistivity is 1207 times the transport coupling, λ_tr, over the square of the plasma energy in eV, times 0.98 for how fully 300 K excites the phonons, and times 0.95 for the rest: the current favours the states that scatter least, and the bands change within kT of the Fermi level. The rise with temperature and the value at 77 K are by Ziman's formula, which at 77 K lay 10 to 80% above the full Boltzmann equation in our tests.", "The wire is a square one along a, the best of three directions at right angles, whose walls scatter every electron diffusely. Wires in other directions may differ: in our two tests on cubic metals, they gave up to 7% more in NiAl, and about twice as much in ReO₃.", "The mean free path isn't scaled to the converged plasma energy, and its convergence with the mesh for the Fermi surface wasn't checked. With an eighth of the points on the mesh for the Fermi surface, the resistivity comes out within 1%, and the wire's differs by under 1%. The full mesh's density of states is within 3% of the converged one. The phonons' own mesh wasn't refined. The phonons were calculated directly at none of the wavevectors that would double the primitive cell, so an instability there could be missed."]}, "run_times": {"this_property": ["r²SCAN single point, 2 runs (12 atoms): 6 s (24 k-points) and 19 s (243 k-points) on 4 vCPUs (Intel Xeon).", "r²SCAN relaxation (12 atoms, 135 k-points, 2 steps): 5 s on 16 vCPUs (AMD EPYC).", "r²SCAN DFPT electron–phonon coupling with its ground state, Boltzmann resistivity and Eliashberg equations (12 atoms, 72 k-points, 9-point q-mesh, 1,944-point fine k- and q-mesh): 90 min on 60 vCPUs (Intel Xeon).", "Together these used 90 vCPU-hours."]}}